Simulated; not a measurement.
{"formula": "Li4Cr3VO8", "space_group": "P2/m", "property": "Bader charges", "method": {"name": "r²SCAN+U (U = 1 eV on Cr and 1 eV on V), with Bader's analysis of the density", "program": "our DFT code", "known_error": "In our tests on over 100 crystals, our DFT code's and VASP's mean charges of an element differed by 0.01 e in the median, and by about 0.3 e at most, in perchlorates, where our DFT code's match a calculation with all the electrons."}, "notes": ["A Bader charge is not an oxidation state: in a salt it's usually smaller, and in an alloy it also counts how the atoms share the space.", "Our own script averages the atoms' charges, and gives any maximum of the density on a bond between two like atoms of a non-metal or metalloid to those atoms.", "The remaining notes are on the crystal's structure and ground state.", "In our tests on oxides, the gap in r²SCAN with a U missed measured ones by 0.5 eV on average, and was about as often too wide as too narrow.", "r²SCAN+U can choose the wrong magnetic order, or give one to a crystal that really has none."], "caution": "The crystal's structure or ground state is in some doubt; see the notes after the results.", "structure": {"cell": {"a": 5.035, "b": 5.824, "c": 5.088, "beta": 109.35}, "sites": [["Li", "1a", 0, 0, 0], ["Li", "1b", 0, 0.5, 0], ["Li", "2j", 0.5, 0.2463, 0], ["Cr", "1g", 0.5, 0, 0.5], ["Cr", "2k", 0, 0.2494, 0.5], ["V", "1h", 0.5, 0.5, 0.5], ["O", "2m", 0.2438, 0, 0.7266], ["O", "2n", 0.2359, 0.5, 0.7294], ["O", "4o", 0.2571, 0.2477, 0.2724]], "relaxed_in": "r²SCAN+U (U = 1 eV on Cr and 1 eV on V)", "starting_structure": "a calculated one from the Materials Project"}, "values": {"mean_charges_e": {"Li": 0.9, "Cr": 1.81, "V": 1.9, "O": -1.37}, "mean_basin_volumes_Å3": {"Li": 2.9, "Cr": 7.5, "V": 7.6, "O": 12.4}}, "ground_state": {"method": "r²SCAN+U", "program": "our DFT code", "energy_above_hull_meV_per_atom": 5, "magnetic_order": "antiferromagnetic", "kind_of_order_is_decided_in_this_method": false}, "notes_on_the_results": {"notes": ["The remaining notes are on the crystal's structure and ground state.", "The magnetic order is undecided, since the lowest states are too close to rank with confidence.", "The gap depends on the order: in r²SCAN+U and on the same k-points, another state, with a net moment of 1.0 μB per formula unit, has a gap that is 0.28 eV narrower.", "In its magnetic order, a distortion shifts atoms by up to 0.02 Å, which is averaged out in the structure that is given."]}, "run_times": {"this_property": ["Our DFT code, r²SCAN+U single point with Bader charges (32 atoms, 160 k-points, spin-polarised): 90 s on 16 vCPUs (Intel Xeon)."]}}